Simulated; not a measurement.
{"material": "amorphous Sb₄₂As₁₁Se₄₇", "nominal_atomic_percent": {"As": 11.0, "Sb": 42.0, "Se": 47.0}, "how_its_cells_were_made": "A learned potential (a NEP) cooled 6 melts of about 100 atoms (starting temperature 1200 K) at 0.7 K/ps, under 0.3 GPa, and another, PET-MAD, annealed them. VASP, in r²SCAN+rVV10 without spin, then relaxed each glass's atoms and volume at 0 K. The melts were cooled under a load, which was chosen to bring six trial glasses near their measured densities. So fast a quench leaves more disorder than a real glass has, and the composition may really crystallise or unmix.", "cells": 6, "density": {"method": "The volume that VASP's r²SCAN+rVV10 gave after the learned potential's quench.", "known_error": "It was about 4% under the measured density in 32 chalcogenide glasses and films.", "g_per_cm3": 5.31}, "thermal_conductivity": {"method": "Calculated by the harmonic theory of Allen and Feldman, in r²SCAN+rVV10 without spin, by our plane-wave PAW DFT code. That relaxed each cell's atoms again at its volume, to 0.003 eV/Å, and found its force constants by perturbation theory, at 300 eV and Γ. They were interpolated to 4×4×4 wavevectors, with the long-ranged forces of the Born charges. A mode's diffusivity sums its couplings to the others by the heat flux, and we gave that sum's delta function a Gaussian's standard deviation of 0.32 to 0.35 meV, which is four spacings of the lower half of the modes. The modes have Bose–Einstein statistics, and the structure is frozen at every temperature. Anharmonicity, the long free paths of sound waves, any electrons' heat and a film's interfaces are left out.", "known_error": "It usually reads low, and it failed its check on changes. For about 35 chalcogenide glasses and films at room temperature, it gave a median of about 0.75 of the measured value, and 0.6 to 1.15 for eight in ten. Most bulk selenides read about 0.7, as did Ge₂Sb₂Te₅, the best-measured film, while one laboratory's films and two Te-rich glasses mostly read high. It followed the changes among bulk Ge–Ga–Se glasses, but among like tellurides it did worse than assuming none. Other temperatures are unchecked, and many such glasses soften or crystallise below 600 K.", "numerical_tests": "In tests on about ten chalcogenide cells, another k-point moved the value at 300 K by up to 4%, and the recommended 500 eV by about 1% at most. Leaving out the Born charges' forces lowered it by 2 to 6%. VASP's force constants, with our own sum, gave 7% more in one cell. Twice the atoms moved GeSe₂'s by −1 ± 3%.", "cautions": ["Some of these results are doubtful; see the notes after them."], "at_300_k_w_per_m_k": 0.173, "its_standard_error_over_the_cells": 0.004, "by_cell_at_300_k_w_per_m_k": {"1": 0.166, "2": 0.17, "3": 0.166, "4": 0.174, "5": 0.168, "6": 0.194}, "thermal_diffusivity_at_300_k_mm2_per_s": 0.13, "by_temperature_w_per_m_k": {"100 K": 0.156, "150 K": 0.166, "200 K": 0.17, "250 K": 0.172, "300 K": 0.173, "400 K": 0.174, "500 K": 0.175, "600 K": 0.175}, "notes_on_the_results": {"cautions": ["In cell 2, some interpolated modes away from Γ are imaginary, and are left out.", "In cell 2, halving or doubling the Gaussian changes the value at 300 K by 13%.", "In cell 2, halving or doubling the Gaussian changes the value at 100 K by 15%."]}}, "minimum_thermal_conductivity": {"method": "Cahill and Pohl's formula, for comparison, with the speeds of sound from Voigt's averages of VASP's r²SCAN+rVV10 elastic constants. For those a learned potential proposed how the ions follow a strain.", "known_error": "It reads high. For about 35 chalcogenides, the value at 300 K was a median 1.3 times the measured one, and 1.1 to 2.1 for eight in ten. Such cells' Young's moduli average about 14% under the measured ones, so the speeds are probably a little low.", "longitudinal_and_transverse_speeds_km_per_s": [2.32, 1.24], "at_300_k_w_per_m_k": 0.27, "at_high_temperature_w_per_m_k": 0.28}, "thermodynamics": {"method": "Our harmonic sums over the same r²SCAN+rVV10 modes of our DFT code, at constant volume.", "known_error": "They weren't checked against measurements. They leave out anharmonicity, expansion, the glass transition and the configurational entropy.", "heat_capacity_j_per_g_k": {"100 K": 0.198, "150 K": 0.227, "200 K": 0.24, "250 K": 0.246, "300 K": 0.25, "400 K": 0.253, "500 K": 0.255, "600 K": 0.256}, "vibrational_entropy_at_300_k_j_per_k_and_mole_of_atoms": 44.8, "zero_point_energy_mev_per_atom": 22.0}, "vibrations": {"method": "Our sums over the same harmonic r²SCAN+rVV10 modes and Allen–Feldman diffusivities of our DFT code, with the cells pooled. A participation ratio is 1 where all atoms share a mode's energy equally.", "known_error": "They weren't checked against measurements. In four cells of various glasses, VASP's wavenumbers agreed within about 5 cm⁻¹ (root mean square). So small a cell describes the lowest band poorly, and overstates a localised mode's participation ratio.", "columns": ["per cent of the modes", "their mean diffusivity in mm²/s", "per cent of the conductivity at 300 K", "their mean participation ratio at Γ", "per cent of the infrared intensity at Γ, by the Born charges of every cell"], "by_wavenumber_per_cm": {"0 to 20": [2.6, 0.542, 11.2, 0.39, 0.5], "20 to 40": [9.7, 0.299, 23.0, 0.49, 3.2], "40 to 60": [12.8, 0.205, 20.7, 0.49, 5.4], "60 to 80": [13.0, 0.154, 15.7, 0.46, 7.7], "80 to 100": [10.9, 0.112, 9.5, 0.4, 8.9], "100 to 120": [7.5, 0.081, 4.7, 0.27, 10.5], "120 to 140": [3.7, 0.062, 1.7, 0.14, 8.2], "140 to 160": [4.9, 0.05, 1.9, 0.13, 11.8], "160 to 180": [7.9, 0.051, 3.1, 0.2, 15.7], "180 to 200": [10.9, 0.056, 4.5, 0.25, 14.7], "200 to 220": [10.6, 0.044, 3.4, 0.22, 9.7], "220 to 240": [4.2, 0.016, 0.5, 0.09, 2.8], "240 to 260": [1.1, 0.002, 0.0, 0.03, 0.7], "260 to 280": [0.2, 0.0, 0.0, 0.02, 0.1]}}, "dielectric_response": {"method": "Perturbation theory in r²SCAN+rVV10 by our DFT code, on one shifted k-point, with the ions' part from the harmonic modes at Γ. One soft mode can dominate that part in a cell, so these are medians over every cell.", "known_error": "These weren't checked against measurements, and defect levels in a quenched cell's gap can inflate them. In 99 chalcogenide cells the electronic constant was a median 6% above that of a method in VASP, and the static one 9%. In every cell, the program warned that the k-points may be too few for this response.", "electronic_dielectric_constant": 13.1, "static_dielectric_constant": 31.1, "mean_born_charges_e": {"As": -0.54, "Sb": 2.68, "Se": -2.28}}, "run_times": ["r²SCAN+rVV10 relaxation, perturbation theory with a field and Allen–Feldman sums in our DFT code, 6 runs (98 to 102 atoms): 881 to 1,151 s each on 16 vCPUs (AMD EPYC)."]}